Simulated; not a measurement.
{"formula": "HfPtAl", "space_group": "P-62c", "property": "relaxed structure and formation energy", "method": {"name": "r²SCAN", "program": "dft", "known_error": "On alloys and other crystals with few anions or none in our tests, it missed measured formation enthalpies by 0.05 eV per atom and volumes by 1.5% on average. Its competing phases and elements may have used any of our builds. Put on one zero, their energies agreed within 0.13 meV per atom in nine of ten, but about one magnetic run in fifty ended in another state."}, "notes": ["A learned potential took the relaxation's first steps, and DFT finished it. No distortion of lower symmetry was looked for, except any that an order of spins or orbitals brings, so the crystal may be unstable against one.", "The values with spin–orbit coupling rest on a further run, with no atom moved. All the others leave it out.", "The hull is built from a list of measured and predicted phases of these elements, in the same method. Most of those were relaxed by a learned potential and then loosely by DFT, which in a few left the potential's cell as it was.", "In our tests the cohesive energies of 22 transition metals missed by 0.4 eV per atom on average, and a compound carries its elements' errors in proportion.", "The states at the Fermi level are averaged over about 0.1 eV.", "A label such as Pt1 counts that element's sites, in the structure's order.", "The formation energy is relative to hcp Hf, fcc Pt and fcc Al."], "caution": "Some of these results are doubtful; see the notes after them.", "structure": {"cell": {"a": 7.093, "c": 7.175}, "sites": [["Hf", "6h", 0.021, 0.4137, 0.25], ["Pt", "2b", 0, 0, 0.25], ["Pt", "4f", "1/3", "2/3", 0.5292], ["Al", "6g", 0.7413, 0, 0]], "relaxed_in": "r²SCAN", "before_relaxation": {"source": "a calculated one from the Materials Project", "space_group": "P-62c", "cell": {"a": 7.106, "c": 7.109}, "sites": [["Hf", "6h", 0.0209, 0.4129, 0.25], ["Pt", "2b", 0, 0, 0.25], ["Pt", "4f", "1/3", "2/3", 0.5298], ["Al", "6g", 0.7401, 0, 0]]}}, "values": {"formation_energy_eV_per_atom": -1.118, "energy_above_hull_meV_per_atom": 0, "cohesive_energy_eV_per_atom": 6.33, "band_gap_eV": 0.0, "states_at_fermi_level_per_eV_per_atom": 0.56, "unenhanced_sommerfeld_coefficient_mJ_per_K2_per_mol_of_atoms": 1.32, "density_g_per_cm3": 12.77, "volume_Å3_per_atom": 17.37, "magnetic_order": "none", "formation_energy_with_spin_orbit_eV_per_atom": -1.126, "band_gap_with_spin_orbit_eV": 0.0, "states_at_fermi_level_with_spin_orbit_per_eV_per_atom": 0.4, "dimensions_of_bonding": 3, "is_polar": false, "nearest_neighbours_Å": {"Pt–Al": 2.57, "Hf–Pt": 2.78}, "neighbours": {"Hf": "5 Pt (2 at 2.78 and 3 at 2.86 Å), 6 Al (2 at 3.00, 2 at 3.02 and 2 at 3.15 Å) and 4 Hf (2 at 3.53 and 2 at 3.60 Å)", "Pt1": "6 Al at 2.57 Å and 3 Hf at 2.86 Å", "Pt2": "3 Al at 2.68 Å, 6 Hf (3 at 2.78 and 3 at 2.86 Å) and 1 Pt at 3.17 Å", "Al": "4 Pt (2 at 2.57 and 2 at 2.68 Å) and 6 Hf (2 at 3.00, 2 at 3.02 and 2 at 3.15 Å)"}, "shortest_distances_of_other_pairs_Å": {"Al–Al": 3.18}, "lowest_mixture_of_other_formulas": [{"formula": "Hf6Pt7Al16", "space_group": "Fm-3m", "share_of_atoms": 0.509, "formation_energy_eV_per_atom": -0.948, "structure_is_from": "the Materials Project"}, {"formula": "HfPt", "space_group": "Cmcm", "share_of_atoms": 0.386, "formation_energy_eV_per_atom": -1.221, "structure_is_from": "the Materials Project"}, {"formula": "Hf2PtAl3", "space_group": "Ama2", "share_of_atoms": 0.105, "formation_energy_eV_per_atom": -0.831, "structure_is_from": "our own calculations"}], "energy_above_that_mixture_meV_per_atom": -77}, "notes_on_the_results": {"notes": ["Another structure of this formula, one from the Materials Project in space group P-62m, lies 6 meV per atom above the crystal.", "The relaxed crystal is itself among the listed phases, one from the Materials Project, and the Materials Project or the COD lists a sample in its space group.", "No lower state came from starting with parallel spins.", "Spin–orbit coupling's change in the states at the Fermi level is so large that it may come from a sharp peak in the density of states, and is then unreliable."]}, "run_times": {"relaxation_and_ground_state": ["r²SCAN single point, 5 runs (18 atoms): from 12 s (5×5×5 k-mesh, light settings) to 47 s (4×4×4 k-mesh, spin-polarised) on 4 vCPUs (AMD EPYC), summing to 2.2 min.", "r²SCAN relaxation (18 atoms, 162 k-points, 5 steps): 22 s on 16 vCPUs (AMD EPYC).", "r²SCAN single point with band energies (18 atoms, 6×6×6 k-mesh, bands at 88 k-points): 28 s on 16 vCPUs (AMD EPYC).", "r²SCAN single point with density of states (18 atoms, 4×4×4 k-mesh, 8×8×8 k-mesh for the density of states): 13 s on 16 vCPUs (AMD EPYC).", "r²SCAN+SOC single point with density of states (18 atoms, 4×4×4 k-mesh, 8×8×8 k-mesh for the density of states): 41 s on 16 vCPUs (AMD EPYC).", "Together these used 36 vCPU-minutes."]}}